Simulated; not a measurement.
{"material": "Pd(111) on TiO₂(001) (anatase structure)", "family": "metal films on oxides and halides", "design": {"metal": "Pd(111)", "substrate": "anatase(001)"}, "interface": "Pd(111) on TiO₂(001) (anatase structure)", "metal_structure": "fcc", "model": "A clean film on a clean face, at 0 K. It is strained to a common cell with at least six of its atoms to a layer, and never to a smaller one or a multiple of that, even where the two lattices match, so it usually meets the face at many different sites. The work of adhesion is the work to part them, or twice the metal's surface energy if that is less. The contact angle follows from it by the Young–Dupré equation.", "method": "r²SCAN+rVV10 with PAW at 450 eV, in the DFT code. The learned potential PET-MAD searched for the face's reconstruction and the film's placing, and DFT relaxed the lowest that it found, with the ceramic's lower half held and the film's outer layers rigid. There is no dipole correction. Each material's crystal and surface energy, and an insulator's band edges, were calculated once beforehand, and aren't among this design's timed runs.", "check_against_measurements": {"summary": "The work of adhesion was compared with published wetting, mostly read at second hand (Harding 1970, Ogino 1973, Li 1992, Gladkikh 2015, and others). Nearly all is of liquid drops, whose works were divided by 0.78, the median ratio of the liquids' measured tensions to the calculated surface energies. On 46 pairs, changes were 0.73 J/m² off, against 0.84 for predicting none, but changes of substrate alone were no better than predicting none, and Fe, Co and Ni on silica came out about 1 J/m² too low. So the least change is supported only for a change of metal. A single contact angle, fitted to all pairs, does better, at 0.60. Pairs that reacted in the laboratory were left out, though some are allowed here, such as Ti on MgO. The angle was not scored, and the height and the barrier are unchecked. Three pairs that were found later, on Y₂O₃ and BaTiO₃, were missed by 0.4 to 0.6 J/m², and leave those figures nearly as they are. Only 16 of the listed crystals were compared, so the rest are unchecked, as are films of Sb, Bi and compounds.", "properties": {"work of adhesion": {"bar": "missed, with an error in a change of 0.73 J/m² where at most 0.45 was allowed, and 73% of signs right where 80% were needed", "least_change_taken_as_resolved": "0.8 J/m²"}}, "failed": {"a work of adhesion's change between two substrates": "an error in a change of 0.68 J/m², against a bar of 0.45 and 0.60 for predicting no change"}}, "warnings": ["A barrier below about 1 eV may be no barrier at all, since r²SCAN's Fermi level stops near its own conduction edge, which lies up to 0.8 eV below HSE06's.", "There is no Hubbard U, and no spin unless the metal is a magnet, so electrons that pass to the oxide's cations are poorly described."], "work_of_adhesion_J_per_m2": 1.35, "work_to_part_J_per_m2": 1.35, "work_to_part_before_sides_relax_J_per_m2": 1.52, "work_to_part_by_PET_MAD_J_per_m2": 1.02, "contact_angle_degrees": 107, "metal_surface_energy_J_per_m2": 1.89, "ceramic_surface_energy_mean_of_both_faces_J_per_m2": 1.35, "first_layer_above_highest_ceramic_atom_angstrom": 1.97, "first_layer_to_nearest_ceramic_atom": {"Pd–O": {"least_angstrom": 2.1, "mean_angstrom": 2.53}, "Pd–Ti": {"least_angstrom": 2.54, "mean_angstrom": 2.93}}, "area_angstrom2": 85.5, "film_principal_strains": [0.0611, -0.0545], "angle_as_laid_between_film_shortest_in_plane_bond_and_face_shortest_repeat_degrees": 6.3, "k_mesh": [4, 2, 1], "electron_barrier_with_HSE06_edges_eV": 0.66, "ceramic_HSE06_gap_on_its_mesh_eV": 3.67, "barrier_range_over_the_middle_atoms_eV": 0.28, "barrier_definition": "The bulk's HSE06 conduction edge, lined up on the electrostatic potential at the slab's middle atoms, less the slab's r²SCAN+rVV10 Fermi level. The range is the span of those atoms' line-ups. That span is between single sites of a thin, relaxed slab, and isn't the mean's error. In 101 test designs the innermost atoms alone moved the mean by at most about 0.25 eV.", "bulk_HSE06_and_r2SCAN_edges_seconds_on_16_CPUs": 140, "structure_relaxed_by_PET_MAD": {"cell_angstrom": [[-7.551, 0.0, 0.0], [-3.776, -11.327, 0.0], [0.0, 0.0, 27.913]], "elements": ["O", "O", "O", "O", "O", "O", "Ti", "Ti", "Ti", "Ti", "Ti", "Ti", "O", "O", "O", "O", "O", "O", "O", "O", "O", "O", "O", "O", "Ti", "Ti", "Ti", "Ti", "Ti", "Ti", "O", "O", "O", "O", "O", "O", "O", "O", "O", "O", "O", "O", "Ti", "Ti", "Ti", "Ti", "Ti", "Ti", "O", "O", "O", "O", "O", "O", "O", "O", "O", "O", "O", "O", "Ti", "Ti", "Ti", "Ti", "Ti", "Ti", "O", "O", "O", "O", "O", "O", "Pd", "Pd", "Pd", "Pd", "Pd", "Pd", "Pd", "Pd", "Pd", "Pd", "Pd", "Pd", "Pd", "Pd", "Pd", "Pd", "Pd", "Pd", "Pd", "Pd", "Pd", "Pd", "Pd", "Pd", "Pd", "Pd", "Pd", "Pd", "Pd", "Pd", "Pd", "Pd", "Pd", "Pd", "Pd", "Pd", "Pd", "Pd", "Pd", "Pd", "Pd", "Pd", "Pd", "Pd", "Pd", "Pd", "Pd", "Pd", "Pd", "Pd", "Pd", "Pd"], "positions_angstrom": [[-7.55, -5.865, 5.5], [-7.55, -2.09, 5.5], [-3.775, -5.865, 5.5], [-3.775, -2.09, 5.5], [-7.55, -9.641, 5.5], [-3.775, -9.641, 5.5], [-7.551, -7.514, 6.056], [-7.551, -3.739, 6.056], [-3.775, -7.514, 6.056], [-3.775, -3.739, 6.056], [-7.551, -11.29, 6.056], [-3.775, -11.29, 6.056], [-5.663, -7.745, 6.418], [-5.663, -3.97, 6.418], [-9.439, -7.745, 6.418], [-1.887, -3.97, 6.418], [-1.887, -0.194, 6.418], [-5.663, -0.194, 6.418], [-7.551, -7.46, 7.98], [-7.551, -3.684, 7.98], [-3.775, -7.46, 7.98], [-3.775, -3.684, 7.98], [-7.551, -11.235, 7.98], [-3.775, -11.235, 7.98], [-5.662, -7.584, 8.373], [-5.662, -3.809, 8.373], [-9.438, -7.584, 8.373], [-1.887, -3.809, 8.373], [-1.887, -0.033, 8.373], [-5.662, -0.033, 8.373], [-5.664, -5.664, 8.784], [-5.664, -1.888, 8.784], [-1.888, -5.664, 8.784], [-1.888, -1.888, 8.784], [-5.664, -9.439, 8.784], [-9.439, -9.439, 8.784], [-5.632, -7.558, 10.367], [-5.635, -3.78, 10.374], [-9.415, -7.557, 10.369], [-1.856, -3.784, 10.367], [-1.863, -0.008, 10.37], [-5.636, -0.005, 10.366], [-5.609, -5.683, 10.767], [-5.645, -1.903, 10.761], [-9.42, -5.681, 10.765], [-1.848, -1.907, 10.762], [-5.654, -9.454, 10.763], [-9.403, -9.456, 10.76], [-7.524, -5.655, 11.182], [-7.524, -1.876, 11.194], [-3.738, -5.661, 11.184], [-3.749, -1.875, 11.16], [-7.534, -9.408, 11.181], [-3.749, -9.432, 11.17], [-5.617, -5.726, 12.72], [-5.641, -1.882, 12.735], [-9.414, -5.704, 12.76], [-1.856, -1.976, 12.732], [-5.657, -9.491, 12.713], [-9.408, -9.503, 12.751], [-7.512, -5.658, 13.115], [-7.528, -1.891, 13.17], [-3.747, -5.669, 13.194], [-3.752, -1.884, 13.1], [-7.531, -9.42, 13.175], [-3.763, -9.465, 13.105], [-7.502, -7.545, 13.64], [-7.424, -3.821, 13.625], [-3.777, -7.665, 13.629], [-3.768, -3.794, 13.568], [-3.725, -0.05, 13.587], [-7.599, -0.033, 13.64], [-11.426, -3.244, 15.609], [-8.794, -2.346, 15.682], [-13.702, -1.474, 15.678], [-11.079, -0.574, 15.616], [-11.717, -5.808, 15.721], [-9.12, -4.952, 15.722], [-14.103, -4.08, 15.602], [-11.943, -8.372, 15.612], [-9.374, -7.566, 15.715], [-14.338, -6.745, 15.603], [-12.206, -11.057, 15.618], [-17.161, -10.185, 15.705], [-14.537, -9.331, 15.73], [-12.917, -2.842, 17.888], [-10.335, -1.949, 17.878], [-7.67, -1.085, 17.936], [-12.582, -0.224, 17.94], [-13.272, -5.436, 17.877], [-10.62, -4.561, 17.958], [-7.99, -3.692, 17.948], [-13.442, -8.059, 17.924], [-10.859, -7.174, 17.955], [-15.817, -6.317, 17.935], [-13.71, -10.692, 17.904], [-11.151, -9.784, 17.908], [-16.077, -8.937, 17.95], [-14.433, -2.456, 20.166], [-11.819, -1.584, 20.166], [-9.205, -0.713, 20.166], [-6.591, 0.158, 20.166], [-14.723, -5.07, 20.166], [-12.109, -4.198, 20.166], [-9.496, -3.327, 20.166], [-15.014, -7.684, 20.166], [-12.4, -6.812, 20.166], [-9.786, -5.941, 20.166], [-15.304, -10.297, 20.166], [-12.69, -9.426, 20.166], [-10.076, -8.555, 20.166], [-11.141, -3.036, 22.412], [-8.527, -2.165, 22.412], [-13.465, -1.294, 22.412], [-10.851, -0.423, 22.412], [-11.432, -5.65, 22.412], [-8.818, -4.779, 22.412], [-13.755, -3.908, 22.412], [-11.722, -8.264, 22.412], [-9.108, -7.393, 22.412], [-14.046, -6.522, 22.412], [-12.013, -10.878, 22.412], [-16.95, -10.007, 22.412], [-14.336, -9.136, 22.412]]}, "structure_relaxed_by_DFT": {"cell_angstrom": [[-7.551, 0.0, 0.0], [-3.776, -11.327, 0.0], [0.0, 0.0, 27.913]], "elements": ["O", "O", "O", "O", "O", "O", "Ti", "Ti", "Ti", "Ti", "Ti", "Ti", "O", "O", "O", "O", "O", "O", "O", "O", "O", "O", "O", "O", "Ti", "Ti", "Ti", "Ti", "Ti", "Ti", "O", "O", "O", "O", "O", "O", "O", "O", "O", "O", "O", "O", "Ti", "Ti", "Ti", "Ti", "Ti", "Ti", "O", "O", "O", "O", "O", "O", "O", "O", "O", "O", "O", "O", "Ti", "Ti", "Ti", "Ti", "Ti", "Ti", "O", "O", "O", "O", "O", "O", "Pd", "Pd", "Pd", "Pd", "Pd", "Pd", "Pd", "Pd", "Pd", "Pd", "Pd", "Pd", "Pd", "Pd", "Pd", "Pd", "Pd", "Pd", "Pd", "Pd", "Pd", "Pd", "Pd", "Pd", "Pd", "Pd", "Pd", "Pd", "Pd", "Pd", "Pd", "Pd", "Pd", "Pd", "Pd", "Pd", "Pd", "Pd", "Pd", "Pd", "Pd", "Pd", "Pd", "Pd", "Pd", "Pd", "Pd", "Pd", "Pd", "Pd", "Pd", "Pd"], "positions_angstrom": [[-7.55, -5.865, 5.5], [-7.55, -2.09, 5.5], [-3.775, -5.865, 5.5], [-3.775, -2.09, 5.5], [-7.55, -9.641, 5.5], [-3.775, -9.641, 5.5], [-7.551, -7.514, 6.056], [-7.551, -3.739, 6.056], [-3.775, -7.514, 6.056], [-3.775, -3.739, 6.056], [-7.551, -11.29, 6.056], [-3.775, -11.29, 6.056], [-5.663, -7.745, 6.418], [-5.663, -3.97, 6.418], [-9.439, -7.745, 6.418], [-1.887, -3.97, 6.418], [-1.887, -0.194, 6.418], [-5.663, -0.194, 6.418], [-7.551, -7.46, 7.98], [-7.551, -3.684, 7.98], [-3.775, -7.46, 7.98], [-3.775, -3.684, 7.98], [-7.551, -11.235, 7.98], [-3.775, -11.235, 7.98], [-5.662, -7.584, 8.373], [-5.662, -3.809, 8.373], [-9.438, -7.584, 8.373], [-1.887, -3.809, 8.373], [-1.887, -0.033, 8.373], [-5.662, -0.033, 8.373], [-5.664, -5.664, 8.784], [-5.664, -1.888, 8.784], [-1.888, -5.664, 8.784], [-1.888, -1.888, 8.784], [-5.664, -9.439, 8.784], [-9.439, -9.439, 8.784], [-5.653, -7.56, 10.359], [-5.658, -3.782, 10.368], [-9.434, -7.559, 10.366], [-1.873, -3.785, 10.36], [-1.882, -0.01, 10.367], [-5.656, -0.006, 10.359], [-5.634, -5.677, 10.77], [-5.67, -1.896, 10.767], [-9.444, -5.673, 10.767], [-1.863, -1.9, 10.766], [-5.679, -9.447, 10.77], [-9.419, -9.45, 10.766], [-7.545, -5.67, 11.181], [-7.543, -1.89, 11.194], [-3.76, -5.672, 11.174], [-3.767, -1.893, 11.164], [-7.553, -9.429, 11.177], [-3.767, -9.449, 11.178], [-5.641, -5.72, 12.719], [-5.66, -1.843, 12.735], [-9.437, -5.663, 12.754], [-1.872, -1.965, 12.734], [-5.675, -9.436, 12.718], [-9.424, -9.485, 12.755], [-7.539, -5.658, 13.108], [-7.541, -1.898, 13.183], [-3.773, -5.684, 13.186], [-3.766, -1.897, 13.09], [-7.542, -9.437, 13.188], [-3.775, -9.468, 13.104], [-7.549, -7.514, 13.653], [-7.439, -3.805, 13.611], [-3.774, -7.635, 13.615], [-3.801, -3.775, 13.559], [-3.734, -0.03, 13.572], [-7.633, -0.01, 13.622], [-11.469, -3.227, 15.588], [-8.817, -2.329, 15.637], [-13.748, -1.459, 15.638], [-11.107, -0.584, 15.594], [-11.736, -5.797, 15.691], [-9.15, -4.939, 15.679], [-14.115, -4.078, 15.578], [-11.972, -8.376, 15.589], [-9.398, -7.554, 15.658], [-14.347, -6.732, 15.588], [-12.265, -11.039, 15.577], [-17.188, -10.168, 15.64], [-14.56, -9.326, 15.694], [-12.922, -2.833, 17.852], [-10.347, -1.944, 17.84], [-7.685, -1.075, 17.886], [-12.599, -0.211, 17.889], [-13.282, -5.429, 17.839], [-10.627, -4.557, 17.912], [-7.995, -3.684, 17.9], [-13.46, -8.054, 17.885], [-10.866, -7.175, 17.903], [-15.828, -6.308, 17.888], [-13.726, -10.688, 17.864], [-11.167, -9.779, 17.856], [-16.096, -8.924, 17.898], [-14.42, -2.451, 20.106], [-11.806, -1.58, 20.106], [-9.192, -0.709, 20.106], [-6.578, 0.163, 20.106], [-14.71, -5.065, 20.106], [-12.096, -4.194, 20.106], [-9.482, -3.323, 20.106], [-15.001, -7.679, 20.106], [-12.387, -6.808, 20.106], [-9.773, -5.936, 20.106], [-15.291, -10.293, 20.106], [-12.677, -9.422, 20.106], [-10.063, -8.55, 20.106], [-11.128, -3.032, 22.353], [-8.514, -2.161, 22.353], [-13.452, -1.29, 22.353], [-10.838, -0.418, 22.353], [-11.418, -5.646, 22.353], [-8.805, -4.775, 22.353], [-13.742, -3.903, 22.353], [-11.709, -8.26, 22.353], [-9.095, -7.389, 22.353], [-14.032, -6.517, 22.353], [-11.999, -10.874, 22.353], [-16.937, -10.003, 22.353], [-14.323, -9.131, 22.353]]}, "run_times": ["search of a film's placings with PET-MAD (124 atoms): 115 s on 16 vCPUs (AMD EPYC).", "r²SCAN+rVV10 relaxation of a slab, 5 runs (52 to 124 atoms): 31 to 463 s each on 16 vCPUs (AMD EPYC).", "r²SCAN+rVV10 levels of a slab (124 atoms): 130 s on 16 vCPUs (AMD EPYC)."]}